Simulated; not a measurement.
{"formula": "Tl2UBr2Cl4", "space_group": "C2/m", "property": "electric field gradients and quadrupole couplings", "method": {"name": "r²SCAN+U (U = 1 eV on uranium)", "program": "dft", "known_error": "In our tests on 74 crystals, none a known magnet or with a U, 83 quadrupole couplings lay typically 10% from the measured ones, but small ones can be far off, and in four salts with nearly degenerate d orbitals Fe's Mössbauer splittings were mostly 1.6 to 3 times too large."}, "notes": ["The gradients are for atoms at rest. Vzz is the tensor's principal value of largest size. A coupling is the size of eQVzz/h, for the isotope's tabulated quadrupole moment Q (Stone, IAEA, INDC(NDS)-0833, 2021).", "Spin–orbit coupling is left out, which can move the gradients at and beside Tl and U. In our tests it moved some heavy elements' by next to nothing, and Bi's in Bi₂Se₃ by over half.", "We haven't compared a gradient at Tl with measurement, so the known error doesn't cover it.", "The gradients are those of the magnetic state, whose order, uneven filling of the orbitals or slight distortion can give a site a gradient or an asymmetry that the structure's symmetry forbids. Where it makes a site's atoms differ, the largest is given. An NQR line leaves out the hyperfine field of that order, which would split it.", "The remaining notes are on the crystal's structure and ground state.", "The ground state's moments on uranium are the spins alone, without the orbital moments that spin–orbit coupling brings. The real moments on uranium, and their order, may be quite different, or they may vanish.", "In our tests on UO₂, CeO₂ and CeF₃, the gap in r²SCAN+U was about 1 to 3 eV too narrow (against the measured gaps in Chen and Kaltsoyannis, J. Phys. Chem. C 126, 11426, 2022; Lukens et al., Chemical Science, 2023; and Itoh et al., Journal of Luminescence, 2009).", "With spin–orbit coupling a gap in r²SCAN+U is usually too narrow, so it needn't be nearer the real one than the gap without.", "r²SCAN+U can choose the wrong magnetic order, or give one to a crystal that really has none."], "caution": "The crystal's structure or ground state is in some doubt; see the notes after the results.", "structure": {"cell": {"a": 13.371, "b": 7.236, "c": 7.534, "beta": 124.89}, "sites": [["Tl", "4i", 0.2413, 0, 0.769], ["U", "2a", 0, 0, 0], ["Br", "4i", 0.2507, 0, 0.3383], ["Cl", "8j", 0.0455, 0.251, 0.8054]], "relaxed_in": "r²SCAN+U (U = 1 eV on uranium)", "starting_structure": "a calculated one from the Alexandria database"}, "values": {"sites": {"Tl": {"Vzz_1e21_V_per_m2": -4.81, "asymmetry": 0.72}, "U": {"Vzz_1e21_V_per_m2": null}, "Br": {"Vzz_1e21_V_per_m2": 5.01, "asymmetry": 0.05, "isotope": "79Br", "quadrupole_coupling_size_MHz": 37.4, "highest_NQR_line_MHz": 18.7}, "Cl": {"Vzz_1e21_V_per_m2": 1.92, "asymmetry": 0.3, "Vzz_axis": "at 16° to its shortest bond (to U)", "isotope": "35Cl", "quadrupole_coupling_size_MHz": 3.8, "highest_NQR_line_MHz": 1.93}}}, "ground_state": {"method": "r²SCAN+U", "program": "dft", "energy_above_hull_meV_per_atom": 8, "magnetic_order": "ferromagnetic", "kind_of_order_is_decided_in_this_method": false}, "notes_on_the_results": {"notes": ["In 10²¹ V/m², Vzz comes out as −8.79 (asymmetry 0.29) at U. That isn't given as a value, since the f shell may be partly filled, and this calculation can't be relied on for which of its orbitals are filled.", "By Löwdin's projections, Cl's p orbital along the axis of Vzz holds 1.74 electrons, and the two across it 1.81 each on average. These counts move charge from anions to cations, so they compare only between sites with like neighbours, and to about 0.03 electron. In our tests an imbalance of under 0.2 electron followed the gradient poorly.", "The remaining notes are on the crystal's structure and ground state.", "The crystal's relaxation moved far from the starting structure.", "The magnetic order is undecided, since the lowest states are too close to rank with confidence. The spins lie 7.2 Å or more apart and hardly couple, so they would be paramagnetic at all but the lowest temperatures.", "The gap depends on the order: in r²SCAN+U and on the same k-points, another state, with opposed spins and no net moment, has a gap that is 0.07 eV wider.", "The electrons with a U may settle in several states, and this is the lowest that a search found in this cell."]}, "run_times": {"this_property": ["r²SCAN+U single point with electric field gradients (9 atoms, 128 k-points, spin-polarised): 25 s on 16 vCPUs (Intel Xeon).", "r²SCAN+U single point (9 atoms, 128 k-points, spin-polarised): 27 s on 16 vCPUs (Intel Xeon).", "Together these used 14 vCPU-minutes."]}}